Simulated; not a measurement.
{"formula": "MgTiO3", "space_group": "R-3", "property": "the optical frequencies, with the atoms that move in each", "method": {"name": "lattice dynamics at Γ, starting from the crystal as relaxed in LAK", "program": "VASP 6.6.1", "run_in": "LAK", "as_run": ["VASP calculated the vibrations at Γ from displacements in LAK, for the relaxed crystal."], "in_general": "The harmonic frequencies at the zone centre of the primitive cell are calculated in the ground state's own method and magnetic order, for a metal or an insulator. They leave out the longitudinal shift, anharmonicity and the rest of the zone, so they can't show that a crystal is stable. Against 15 or more crystals' measurements, r²SCAN's and HSE06's highest frequency was typically 2 or 3% off, more if soft. Our DFT code gives the force constants, or VASP the forces on displaced atoms, from which our own scripts take them. The scripts impose the crystal's symmetry and the acoustic sum rule, and find the modes."}, "notes": ["VASP calculated the vibrations at Γ from displacements in LAK, for the relaxed crystal."], "structure": {"cell": {"a": 5.074, "c": 13.923}, "sites": [["Mg", "6c", 0, 0, 0.1457], ["Ti", "6c", 0, 0, 0.3569], ["O", "18f", 0.0178, 0.3708, 0.9196]], "relaxed_in": "LAK", "starting_structure": "a measured one from the Crystallography Open Database"}, "values": {"lowest_optical_vibration_at_Γ_in_cm⁻¹": 228, "highest_vibration_at_Γ_without_the_longitudinal_shift_in_cm⁻¹": 715}, "notes_on_the_results": {"notes": ["Optical vibrations at Γ in cm⁻¹, each with the element that has the largest share of its kinetic energy: 228 (77% Ti), 267 (×2, 45% O), 289 (×2, 81% O), 308 (76% Mg), 313 (55% O), 324 (×2, 46% Ti), 327 (×2, 57% Mg), 351 (×2, 66% Mg), 404 (98% O), 412 (50% O), 448 (×2, 93% O), 487 (×2, 63% O), 495 (99% O), 502 (62% O), 549 (×2, 86% O), 647 (×2, 85% O), 711 (93% O), 715 (98% O). In a polar crystal these are the transverse frequencies.", "Each element's frequency in cm⁻¹, if one of its atoms moved in every primitive cell, all in step, with the other atoms held, as a root mean square over sites and directions: Mg 323, Ti 354 and O 472. The root mean square of all the frequencies at Γ, with the three acoustic ones as zero, is 424 cm⁻¹."]}, "run_times": {"this_calculation": ["VASP, LAK forces in one displaced cell for Γ phonons, 10 runs (10 atoms, 98 k-points): 66 s to 1.8 min each on 16 vCPUs, summing to 15 min."]}}